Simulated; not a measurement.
{"formula": "Ca3MgAg8", "space_group": "R3m", "property": "electric field gradients and quadrupole couplings", "method": {"name": "r²SCAN", "program": "dft", "known_error": "In our tests on 74 crystals, 83 quadrupole couplings of various elements lay typically 10% from the measured ones, and within 25% four times in five, though small ones can be far off."}, "notes": ["The gradients are for atoms at rest. Vzz is the tensor's principal value of largest size. A coupling is the size of eQVzz/h, for the isotope's tabulated quadrupole moment Q (Stone, IAEA, INDC(NDS)-0833, 2021). A site's number counts its element's sites in the structure's order."], "caution": "Some of these results are doubtful; see the notes after them.", "values": {"sites": {"Ca1": {"Vzz_1e21_V_per_m2": 0.16, "asymmetry": 0.0, "isotope": "43Ca", "quadrupole_coupling_size_MHz": 0.157, "highest_NQR_line_MHz": 0.034}, "Ca2": {"Vzz_1e21_V_per_m2": -0.34, "asymmetry": 0.0, "isotope": "43Ca", "quadrupole_coupling_size_MHz": 0.331, "highest_NQR_line_MHz": 0.071}, "Ca3": {"Vzz_1e21_V_per_m2": 0.05, "asymmetry": 0.0, "isotope": "43Ca", "quadrupole_coupling_size_MHz": 0.048, "highest_NQR_line_MHz": 0.01}, "Mg": {"Vzz_1e21_V_per_m2": 0.12, "asymmetry": 0.0, "Vzz_axis": "along c (towards a neighbouring Ca)", "isotope": "25Mg", "quadrupole_coupling_size_MHz": 0.554, "highest_NQR_line_MHz": 0.166}, "Ag1": {"Vzz_1e21_V_per_m2": -6.64, "asymmetry": 0.0}, "Ag2": {"Vzz_1e21_V_per_m2": -9.31, "asymmetry": 0.0}, "Ag3": {"Vzz_1e21_V_per_m2": -7.74, "asymmetry": 0.56}, "Ag4": {"Vzz_1e21_V_per_m2": -7.81, "asymmetry": 0.27}}}, "structure": {"cell": {"a": 5.639, "c": 27.809}, "sites": [["Ca", "3a", 0, 0, 0], ["Ca", "3a", 0, 0, 0.1283], ["Ca", "3a", 0, 0, 0.5121], ["Mg", "3a", 0, 0, 0.6331], ["Ag", "3a", 0, 0, 0.3172], ["Ag", "3a", 0, 0, 0.8177], ["Ag", "9b", 0.167, 0.833, 0.4001], ["Ag", "9b", 0.1674, 0.8326, 0.9016]], "relaxed_in": "r²SCAN", "starting_structure": "a calculated one from the Alexandria database"}, "ground_state": {"method": "r²SCAN", "program": "dft", "energy_above_hull_meV_per_atom": 34, "magnetic_order": "none"}, "notes_on_the_results": {"notes": ["At Mg, a coarser mesh of k-points changes the gradient by 25%.", "At Ca1, Ca2, Ca3, Ag1, Ag2, Ag3 and Ag4, a coarser mesh of k-points may change the gradient by up to a quarter, or by 0.04 × 10²¹ V/m² where it is small."]}, "run_times": {"this_property": ["r²SCAN single point with electric field gradients (12 atoms, 864 k-points): 22 s on 16 vCPUs (AMD EPYC).", "r²SCAN single point with electric field gradients (12 atoms, 392 k-points): 44 s on 4 vCPUs (AMD EPYC).", "Together these used 8.8 vCPU-minutes."]}}